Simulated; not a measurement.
{"formula": "Na5ReN4", "space_group": "Pmmn", "property": "refractive index and optical absorption", "method": {"name": "r²SCAN by independent particles, moved to HSE06's gap, without excitons, local fields, phonons or spin–orbit coupling", "program": "dft", "known_error": "In our tests on 54 crystals with direct gaps over 1.2 eV, it missed the refractive index measured below the gap by 3% on average, while Abbe numbers were about a quarter too high, and absorption near the edge was often only half the measured."}, "notes": ["If p, d or f levels of Re form a band edge, spin–orbit coupling mixes them, which can brighten a weak or forbidden transition, though not one that parity forbids, and can shrink the spread between polarisations.", "The onsets share the error of HSE06's gap. In our tests on 150 semiconductors to which it gave 1 to 4 eV, HSE06 missed the measured gap by 0.3 eV on average, and was up to about 1 eV too narrow in ionic ones.", "The remaining notes are on the crystal's structure and ground state.", "The gap in r²SCAN is typically 20 to 30% too narrow, by our tests."], "values": {"refractive_index_at_long_wavelengths": 2.03, "electronic_permittivity": 4.13, "refractive_index_at_589_nm": 2.13, "refractive_index_at_589_nm_by_polarisation": {"along a": 2.13, "along b": 2.18, "along c": 2.08}, "birefringence_at_long_wavelengths": 0.078, "birefringence_at_589_nm": 0.096, "abbe_number": 13, "onset_of_direct_absorption_at_1_per_μm_eV": 3.5, "onset_above_band_gap_eV": 0.36, "onset_of_direct_absorption_at_10_per_μm_eV": 3.89, "direct_absorption_at_589_nm_per_μm": 0, "efficiency_of_an_ideal_solar_cell_0.5_μm_thick_by_direct_absorption_percent": 1.2}, "structure": {"origin_choice": 2, "cell": {"a": 7.268, "b": 7.553, "c": 5.604}, "sites": [["Na", "2a", 0.25, 0.25, 0.1757], ["Na", "8g", 0.0147, 0.56, 0.2607], ["Re", "2b", 0.25, 0.75, 0.7839], ["N", "4e", 0.25, 0.548, 0.9652], ["N", "4f", 0.5411, 0.25, 0.3978]], "relaxed_in": "r²SCAN", "starting_structure": "a calculated one from the Alexandria database"}, "ground_state": {"method": "r²SCAN", "program": "dft", "energy_above_hull_meV_per_atom": 0, "magnetic_order": "none"}, "notes_on_the_results": {"notes": ["Every transition is moved up by 0.67 eV, which makes the least direct gap 3.14 eV, as in HSE06. That is also its band gap.", "The transition across r²SCAN's least direct gap, at Γ, is forbidden or nearly so: its Kane energy 2|p|²/m is under 0.01 eV. The first transition at that point whose mean Kane energy is 1 eV or more lies 0.76 eV higher.", "Direct absorption that is under 1 per μm, but can still matter in a thick piece, begins at the least direct gap of 3.14 eV.", "Some polarisation reaches 1 per μm at 3.46 eV, and at 3.62 eV all of them do, a spread of 0.16 eV. By axis, it is first reached at 3.62 eV along a, 3.46 eV along b and 3.55 eV along c.", "Up to 10 eV, the mean ε₂, smoothed by 0.1 eV, has peaks of 5.5 at 4.6 eV, 5.7 at 5.7 eV, 5.8 at 8.0 eV and 3.8 at 9.3 eV.", "Sunlight (AM1.5G) offers 1.2 mA/cm² above the band gap of 3.14 eV, of which a film 500 nm thick on a mirror, with no reflection at its front, absorbs 0.5. With only the radiative loss of a perfect absorber with that gap, a film's efficiency would be 1.2%."]}, "run_times": {"this_property": ["HSE06 single point with band energies (20 atoms, 36 k-points, bands at 7 k-points): 37 s on 16 vCPUs (Intel Xeon).", "r²SCAN single point with independent-particle optics (20 atoms, 54 k-points, 154 bands, k·p interpolation between the k-points): 2.1 min on 4 vCPUs (Intel Xeon).", "r²SCAN single point with independent-particle optics (20 atoms, 54 k-points, 1 k-point for the optics, 40 empty bands): 32 s on 4 vCPUs (Intel Xeon).", "Together these used 21 vCPU-minutes."]}}